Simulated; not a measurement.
{"formula": "PbHgMn2Cl8", "space_group": "P2/m", "property": "effective masses", "method": {"name": "r²SCAN+U+rVV10 without spin–orbit coupling or phonons, as the bare bands' conductivity masses, averaged over each edge's carriers at 300 K", "program": "The DFT code and BoltzTraP2 26.3.1", "known_error": "We have no test on magnets, whose masses depend strongly on the functional and the U."}, "notes": ["A carrier's mass is the harmonic mean over directions.", "The distance to the next band is the least at one k-point, among the states within 0.1 eV of the edge.", "The moments are held in their order, which a real crystal may have lost at 300 K. Another order, even of nearly the same energy, can halve or double a heavy mass.", "These masses can depend strongly on the U, and with the same U two codes differed by a quarter in one of our tests. Real carriers in such a crystal may hop as small polarons, which are left out.", "The remaining notes are on the crystal's structure and ground state.", "In our tests on five chlorides and bromides, the gap in r²SCAN with a U was up to 1.5 eV too narrow.", "r²SCAN+U+rVV10 can choose the wrong magnetic order, or give one to a crystal that really has none."], "structure": {"cell": {"a": 6.049, "b": 7.802, "c": 6.39, "beta": 90.6}, "sites": [["Pb", "1a", 0, 0, 0], ["Hg", "1b", 0, 0.5, 0], ["Mn", "2l", 0.5, 0.2577, 0.5], ["Cl", "2m", 0.277, 0, 0.6361], ["Cl", "2n", 0.2649, 0.5, 0.6473], ["Cl", "4o", 0.2646, 0.2671, 0.1689]], "relaxed_in": "r²SCAN+U+rVV10 (U = 1.7 eV on Mn)", "starting_structure": "a calculated one from the Alexandria database"}, "values": {"electron_mass_mₑ": 1.1, "electron_masses_by_direction_mₑ": {"at 11° from [10−1]": 0.75, "at 8° from [101]": 1.2, "along b": 1.9}, "electron_density_of_states_mass_mₑ": 1.1, "effective_density_of_conduction_states_at_300_K_per_cm3": 2.8e+19, "distance_to_the_next_conduction_band_of_its_spin_eV": 0.16, "hole_mass_mₑ": 2.3, "hole_masses_by_direction_mₑ": {"at 4° from [10−1]": 1.3, "along b": 2.9, "at 7° from [101]": 5.1}, "hole_density_of_states_mass_mₑ": 3.3, "effective_density_of_valence_states_at_300_K_per_cm3": 1.5e+20, "distance_to_the_next_valence_band_of_its_spin_eV": 0.01}, "ground_state": {"method": "r²SCAN+U+rVV10", "program": "dft", "energy_above_hull_meV_per_atom": 56, "magnetic_order": "antiferromagnetic"}, "notes_on_the_results": {"notes": ["The magnetic cell is twice as large as the crystal's primitive cell. That folds the bands, so the next band can be the same one, brought from another wavevector."]}, "run_times": {"this_property": ["r²SCAN+U+rVV10 single point with band energies, 7 runs (24 atoms, 75 k-points, spin-polarised): from 12 s (bands at 1 k-point) to 2.8 min (bands at 226 k-points) on 16 vCPUs, summing to 8.3 min.", "BoltzTraP2, band interpolation and Boltzmann transport (24 atoms, 14 bands, 494 irreducible k-points): 14 s on 4 vCPUs (AMD EPYC).", "Together these used 2.2 vCPU-hours."]}}